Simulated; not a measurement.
{"formula": "Zr4SnC2", "space_group": "Cmcm", "property": "electric field gradients and quadrupole couplings", "method": {"name": "r²SCAN", "program": "dft", "known_error": "In our tests on 74 crystals, 83 quadrupole couplings of various elements lay typically 10% from the measured ones, and within 25% four times in five, though small ones can be far off."}, "notes": ["The gradients are for atoms at rest. Vzz is the tensor's principal value of largest size. A coupling is the size of eQVzz/h, for the isotope's tabulated quadrupole moment Q (Stone, IAEA, INDC(NDS)-0833, 2021). A site's number counts its element's sites in the structure's order.", "Spin–orbit coupling is left out, which can move the gradients at and beside Sn. In our tests it moved some heavy elements' by next to nothing, and Bi's in Bi₂Se₃ by over half."], "caution": "Some of these results are doubtful; see the notes after them.", "values": {"sites": {"Zr1": {"Vzz_1e21_V_per_m2": 14.7, "asymmetry": 0.15, "Vzz_axis": "at 86° to its shortest bond (to C)", "isotope": "91Zr", "quadrupole_coupling_size_MHz": 62.5, "highest_NQR_line_MHz": 18.7}, "Zr2": {"Vzz_1e21_V_per_m2": 11.6, "asymmetry": 0.55, "Vzz_axis": "along b", "isotope": "91Zr", "quadrupole_coupling_size_MHz": 49.4, "highest_NQR_line_MHz": 14.1}, "Zr3": {"Vzz_1e21_V_per_m2": 4.8, "asymmetry": 0.77, "Vzz_axis": "at 50° to its shortest bond (to C)", "isotope": "91Zr", "quadrupole_coupling_size_MHz": 20.4, "highest_NQR_line_MHz": 5.62}, "Sn": {"Vzz_1e21_V_per_m2": 10.2, "asymmetry": 0.14}, "C": {"Vzz_1e21_V_per_m2": -0.38, "asymmetry": 0.32}}}, "structure": {"cell": {"a": 3.467, "b": 11.548, "c": 12.146}, "sites": [["Zr", "4a", 0, 0, 0], ["Zr", "4c", 0, 0.4108, 0.25], ["Zr", "8f", 0, 0.2592, 0.6017], ["Sn", "4c", 0, 0.1084, 0.25], ["C", "8f", 0, 0.3647, 0.0602]], "relaxed_in": "r²SCAN", "starting_structure": "a calculated one from the Alexandria database"}, "ground_state": {"method": "r²SCAN", "program": "dft", "energy_above_hull_meV_per_atom": 77, "magnetic_order": "none"}, "notes_on_the_results": {"notes": ["At Sn and C, a coarser mesh of k-points may change the gradient by up to a quarter, or by 0.04 × 10²¹ V/m² where it is small."]}, "run_times": {"this_property": ["r²SCAN single point with electric field gradients, 2 runs (14 atoms): 7 s (384 k-points) and 10 s (768 k-points) on 16 vCPUs (AMD EPYC)."]}}